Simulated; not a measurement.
{"material": "amorphous Al₇₇La₂₃ oxynitride with 17% N", "family": "amorphous high-κ oxides", "design": {"base": "Al", "second": "La", "second_percent": 23, "third": null, "third_percent": 0, "fourth": null, "fourth_percent": 0, "nitrogen": 17}, "nominal_atomic_percent": {"Al": 32.32, "La": 9.65, "N": 9.86, "O": 48.16}, "method": "One cell of this glass, which learned potentials quenched from the melt and DFT then relaxed. One cell's values scatter about the glass's. Springs kept the hot anions from pairing. So fast a quench leaves more disorder than a real glass has, and the composition may really crystallise or unmix. VASP then calculated the cells in r²SCAN+rVV10 at one k-point, without spin. A cell counts as relaxed if no force is over 0.15 eV/Å. A learned potential proposes how the ions follow a strain or a field, and directions in which it slides are pinned. That can leave one cell's modulus a fifth too high. The moduli are Voigt's averages, an upper bound. Neighbours are counted within 1.32 times the cation's usual distance to its three nearest anions, and their means are over the cations. The mean bond length averages each kind of bond's median. The formation energy is from the elements' crystals and molecules, whose runs had their own cutoff and k-meshes, with no correction. The electrons' responses are plain r²SCAN's. The spectrum is of independent electrons on a finer mesh, with the empty bands raised by HSE06's shift. Tauc's line is fitted where α is 30,000 to 200,000 per cm, and no gap is given where it ends well below the cells' lowest transitions. The index is at 633 nm, from ε∞ in a finite field, with that spectrum's dispersion.", "check_against_measurements": {"summary": "Against measurements on dense films and bulk glasses of oxides and oxynitrides, this method's mean error, and its root-mean-square error in a change, were: density 1% low and 5% (45 cases); Young's modulus 18% low and 21% (29 cases); index 1% high and 3% (34 cases); dielectric constant κ 3% low and 37% (76 cases); Tauc gap 13% low and 23% (31 cases, and 1 with no value). Over amorphous materials of all sorts, they were 1% high and 2% for 50 bond lengths, and 1% high and 13% for 53 coordination numbers. No formation energy or thermal conductivity was compared.", "properties": {"density": {"bar": "met", "least_change_taken_as_resolved": "12%"}, "Young's modulus": {"bar": "missed, with an error in a change of 21% (23% among films), against a bar of 11% and 64% for predicting no change", "least_change_taken_as_resolved": "26%"}, "refractive index": {"bar": "missed, with an error in a change of 4.1% among films, against a bar of 3.5% and 19% for predicting no change", "least_change_taken_as_resolved": "7%"}, "dielectric constant κ": {"bar": "missed, with an error in a change of 37% (45% among films), against a bar of 15% and 90% for predicting no change", "least_change_taken_as_resolved": "57%"}, "Tauc gap": {"bar": "missed, with an error in a change of 23%, against a bar of 9% and 39% for predicting no change", "least_change_taken_as_resolved": "26%"}, "mean bond length": {"bar": "missed, with an error in a change of 2.7% among films, against a bar of 2% and 22% for predicting no change", "least_change_taken_as_resolved": "4%"}, "mean coordination number": {"bar": "missed, with an error in a change of 13% (15% among films), against a bar of 10% and 69% for predicting no change", "least_change_taken_as_resolved": "17%"}}}, "atoms_in_the_cell": {"Al": 32, "La": 9, "N": 9, "O": 48}, "density_g_per_cm3": 4.057, "youngs_modulus_gpa": 133.845, "mean_coordination": 4.829, "mean_bond_length_angstrom": 2.029, "formation_energy_ev_per_atom": -2.987, "bulk_modulus_gpa": 110.278, "shear_modulus_gpa": 51.569, "failures": [], "structure_from_the_learned_potential": {"cubic_cell_side_angstrom": 10.715, "positions_angstrom": {"Al": [[7.255, 5.559, 0.528], [5.527, 0.948, 3.364], [7.667, 0.386, 9.372], [3.526, 8.302, 6.424], [6.4, 9.099, 4.795], [7.587, 2.937, 2.922], [4.849, 10.487, 0.303], [2.829, 0.955, 2.447], [0.035, 10.013, 10.412], [9.138, 7.387, 4.206], [9.684, 7.589, 0.71], [8.457, 9.03, 7.096], [9.214, 5.574, 2.383], [3.052, 5.339, 5.28], [9.616, 9.766, 4.933], [2.947, 0.274, 8.376], [1.654, 2.726, 6.822], [8.457, 2.87, 0.474], [0.323, 4.951, 10.527], [8.317, 4.478, 5.13], [0.216, 5.458, 5.294], [9.543, 6.333, 7.735], [2.627, 10.677, 5.025], [0.839, 8.353, 6.108], [5.402, 10.419, 7.37], [1.165, 7.364, 9.046], [6.142, 3.511, 9.36], [2.795, 7.864, 0.985], [2.125, 7.665, 3.57], [0.361, 9.973, 2.391], [0.023, 0.22, 8.001], [5.054, 7.524, 2.127]], "La": [[9.2, 3.312, 8.265], [7.74, 10.068, 2.106], [3.82, 4.433, 1.903], [6.31, 7.975, 9.734], [4.987, 2.961, 5.757], [0.265, 2.215, 3.857], [6.253, 6.213, 6.778], [1.686, 2.035, 10.518], [3.442, 5.045, 8.874]], "N": [[8.133, 8.598, 5.253], [1.373, 10.528, 9.154], [3.399, 6.87, 2.45], [10.198, 9.753, 6.681], [0.108, 5.716, 8.869], [2.378, 8.806, 5.04], [9.478, 5.562, 4.193], [8.023, 4.34, 1.698], [7.497, 2.205, 9.643]], "O": [[8.622, 2.928, 4.365], [10.534, 6.857, 6.353], [8.757, 7.33, 2.481], [1.588, 0.122, 3.4], [5.918, 2.634, 3.312], [3.9, 0.738, 3.928], [10.46, 5.964, 1.154], [7.211, 10.034, 7.939], [0.528, 0.449, 1.033], [3.48, 10.295, 6.807], [3.331, 0.59, 0.807], [4.573, 10.472, 9.107], [1.486, 8.555, 2.038], [5.778, 1.259, 6.808], [1.637, 6.131, 4.521], [4.014, 6.617, 5.972], [8.314, 1.731, 1.811], [2.442, 7.099, 10.194], [0.149, 1.948, 7.643], [1.96, 7.922, 7.514], [6.022, 8.305, 3.303], [7.303, 4.846, 9.651], [5.761, 6.29, 1.073], [4.881, 6.851, 8.53], [5.646, 0.339, 1.781], [9.442, 0.092, 9.33], [0.402, 3.78, 5.753], [2.752, 4.216, 6.658], [10.654, 8.241, 9.974], [8.142, 7.049, 0.079], [6.611, 4.724, 5.103], [4.748, 3.711, 10.413], [5.404, 8.869, 6.285], [4.469, 8.718, 0.762], [6.681, 0.023, 4.257], [3.752, 4.275, 4.14], [9.758, 0.063, 3.548], [10.064, 3.382, 10.521], [1.967, 4.382, 0.03], [1.826, 1.483, 5.554], [6.792, 10.13, 10.56], [2.144, 2.565, 2.287], [9.78, 9.303, 1.207], [5.526, 4.107, 7.787], [8.64, 5.041, 6.827], [2.759, 2.064, 8.197], [10.627, 8.404, 4.284], [8.246, 7.514, 7.951]]}}, "structure_relaxed_by_dft": {"cubic_cell_side_angstrom": 10.718, "positions_angstrom": {"Al": [[7.245, 5.565, 0.511], [5.537, 0.936, 3.375], [7.669, 0.391, 9.378], [3.53, 8.29, 6.437], [6.409, 9.091, 4.797], [7.587, 2.935, 2.919], [4.859, 10.494, 0.308], [2.833, 0.969, 2.447], [0.04, 10.018, 10.41], [9.15, 7.386, 4.219], [9.683, 7.597, 0.713], [8.455, 9.028, 7.101], [9.209, 5.583, 2.384], [3.044, 5.339, 5.273], [9.619, 9.765, 4.936], [2.96, 0.269, 8.381], [1.646, 2.72, 6.822], [8.46, 2.871, 0.475], [0.324, 4.962, 10.529], [8.332, 4.469, 5.128], [0.21, 5.449, 5.314], [9.542, 6.334, 7.745], [2.634, 10.672, 5.025], [0.838, 8.351, 6.096], [5.403, 10.416, 7.368], [1.159, 7.38, 9.049], [6.142, 3.517, 9.36], [2.793, 7.876, 0.986], [2.116, 7.668, 3.574], [0.366, 9.984, 2.388], [0.032, 0.22, 8.008], [5.047, 7.519, 2.129]], "La": [[9.198, 3.316, 8.274], [7.746, 10.047, 2.107], [3.795, 4.443, 1.889], [6.301, 7.991, 9.736], [4.987, 2.965, 5.747], [0.268, 2.208, 3.853], [6.26, 6.208, 6.775], [1.682, 2.038, 10.501], [3.447, 5.056, 8.856]], "N": [[8.138, 8.588, 5.258], [1.385, 10.509, 9.152], [3.386, 6.872, 2.45], [10.2, 9.759, 6.686], [0.115, 5.722, 8.874], [2.391, 8.806, 5.044], [9.484, 5.555, 4.195], [8.017, 4.344, 1.69], [7.493, 2.215, 9.653]], "O": [[8.63, 2.923, 4.358], [10.525, 6.86, 6.36], [8.778, 7.345, 2.492], [1.6, 0.125, 3.398], [5.922, 2.624, 3.32], [3.904, 0.747, 3.936], [10.456, 5.969, 1.153], [7.211, 10.033, 7.948], [0.542, 0.452, 1.025], [3.496, 10.292, 6.816], [3.351, 0.62, 0.808], [4.587, 10.481, 9.116], [1.489, 8.566, 2.042], [5.79, 1.248, 6.78], [1.627, 6.132, 4.531], [4.012, 6.605, 5.971], [8.317, 1.73, 1.808], [2.434, 7.105, 10.201], [0.163, 1.959, 7.683], [1.954, 7.912, 7.512], [6.023, 8.299, 3.301], [7.297, 4.863, 9.631], [5.753, 6.298, 1.06], [4.867, 6.888, 8.512], [5.648, 0.324, 1.795], [9.447, 0.099, 9.331], [0.391, 3.764, 5.764], [2.741, 4.215, 6.654], [10.641, 8.246, 9.968], [8.133, 7.064, 0.088], [6.626, 4.724, 5.1], [4.748, 3.74, 10.413], [5.412, 8.86, 6.286], [4.465, 8.725, 0.768], [6.698, 0.01, 4.258], [3.737, 4.268, 4.134], [9.769, 0.051, 3.543], [10.072, 3.394, 10.541], [1.967, 4.387, 0.03], [1.816, 1.461, 5.571], [6.793, 10.143, 10.57], [2.125, 2.576, 2.295], [9.794, 9.312, 1.204], [5.521, 4.108, 7.782], [8.654, 5.035, 6.824], [2.763, 2.064, 8.198], [10.638, 8.403, 4.302], [8.236, 7.507, 7.948]]}}, "run_times": ["melt and quench on the learned potential PET-MAD-S 1.6 (with VASP's single points, to correct its pressure), 6 runs (98 to 100 atoms): 5,404 to 6,011 s each on 4 vCPUs (Intel Xeon).", "r²SCAN+rVV10 relaxation in VASP, 6 runs (98 to 100 atoms): 391 to 1,079 s each on 16 vCPUs (AMD EPYC, Intel Xeon).", "r²SCAN response to a field in VASP, 4 runs (100 atoms): 1,031 to 2,675 s each on 16 vCPUs (AMD EPYC, Intel Xeon).", "r²SCAN+rVV10 force constants in VASP, 4 runs (100 atoms): 653 to 1,198 s each on 16 vCPUs (AMD EPYC).", "r²SCAN+rVV10 elastic constants in VASP, 6 runs (98 to 100 atoms): 725 to 2,167 s each on 16 vCPUs (AMD EPYC, Intel Xeon).", "HSE06 levels in VASP, 4 runs (100 atoms): 161 to 271 s each on 16 vCPUs (AMD EPYC, Intel Xeon).", "r²SCAN optical spectrum in VASP, 4 runs (100 atoms): 593 to 936 s each on 16 vCPUs (AMD EPYC, Intel Xeon)."]}